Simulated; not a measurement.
{"formula": "Cs2AgAuCl6", "space_group": "I4/mmm", "property": "vacancy", "of": {"defect": "Ag vacancy", "charge": 0}, "method": {"name": "r²SCAN+rVV10 supercell, relaxed in a fixed cell", "program": "dft", "known_error": "In 25 pure metals the vacancy's energy was 0.3 eV from the measured one on average and up to 1.1 eV off, and five vacancies other than O's in compounds with a gap were 0.2 to 1.1 eV too low; no alloy or metallic compound was checked, and of magnetic compounds only two oxides, whose O vacancies were 0.3 and 0.9 eV too high."}, "notes": ["It is in a supercell of 60 atoms that repeats every 12.6 Å.", "In the compound the chemical potential of Ag is at most its element's, and wherever it is lower, the vacancy costs less by as much.", "Only the neutral defect was calculated, though in a crystal with a gap a charged one may cost less.", "The values leave out spin–orbit coupling.", "The remaining notes are on the crystal's structure and ground state.", "r²SCAN+rVV10 puts Cu's and Ag's filled d levels too high, so such a compound's gap is typically 1 to 2 eV too narrow, and can close."], "caution": "Some of these results are doubtful; see the notes after them.", "values": {"formation_energy_with_its_atom_put_in_its_element_eV": 1.64, "the_same_with_no_atom_moved_eV": 1.83, "element_as": "fcc Ag (space group Fm-3m)", "change_of_net_moment_muB": null}, "structure": {"cell": {"a": 7.199, "c": 10.977}, "sites": [["Cs", "4d", 0, 0.5, 0.25], ["Ag", "2a", 0, 0, 0], ["Au", "2b", 0, 0, 0.5], ["Cl", "4e", 0, 0, 0.2188], ["Cl", "8h", 0.2698, 0.2698, 0]], "relaxed_in": "r²SCAN+rVV10", "starting_structure": "a measured one from the Crystallography Open Database"}, "ground_state": {"method": "r²SCAN+rVV10", "program": "dft", "energy_above_hull_meV_per_atom": 0, "magnetic_order": "none"}, "notes_on_the_results": {"notes": ["Relaxing moves the nearest atoms: 6 Cl by between 0.02 Å inwards and 0.26 Å outwards.", "It has no moment in this cell, where both spins share an odd number of electrons equally, though a lone vacancy would have at least one unpaired. The crystal's gap in r²SCAN+rVV10 is 0.48 eV, and the vacancy leaves 1.0 holes in the valence band or near it. Electrons or holes crowd the band of so small a cell, and an estimate of that, 0.12 eV, has been taken off the energy. Even so, the vacancy's energy can lie 0.5 eV from a lone one's.", "Many real oxides, nitrides and halides trap a hole on one or two anions beside a cation's vacancy, and a functional without exact exchange tends to spread it. So such a vacancy's empty levels may lie much deeper in the gap, and nothing here shows that it is a shallow acceptor.", "A learned potential (PET-OMat) gave DFT its first guess, and found no other low minimum by pushing the atoms around this vacancy.", "The remaining notes are on the crystal's structure and ground state.", "Its volume ends 5% smaller than in the measured structure from which it began, which is beyond the usual error.", "Learned potentials relaxed some other structures of this formula and put them higher, and DFT didn't calculate them, so one may still be lower."]}, "run_times": {"this_property": ["The learned potential PET-OMat, relaxations of a supercell with a vacancy (59 atoms, 1 defect position): 30 s on 16 vCPUs (Intel Xeon).", "r²SCAN+rVV10 relaxation in a fixed cell, 2 runs (8 k-points): 30 s (60 atoms, 4 steps) and 38 s (59 atoms, 5 steps) on 16 vCPUs (AMD EPYC).", "r²SCAN+rVV10 single point, 4 runs (59 atoms): from 23 s (8 k-points) to 55 s (8 k-points, spin-polarised) on 16 vCPUs (AMD EPYC), summing to 2.7 min.", "r²SCAN+rVV10 single point, 2 runs (10 atoms): 14 s (48 k-points) and 31 s (162 k-points) on 4 vCPUs (AMD EPYC).", "Together these used 72 vCPU-minutes.", "Its runs, timed or not, include those on the perfect crystal, but not any shared ones behind its element's energy."]}}